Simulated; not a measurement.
{"formula": "SnS2", "space_group": "R-3m", "property": "Mössbauer parameters", "of": {"nucleus": "119Sn"}, "method": {"name": "r²SCAN+rVV10", "program": "dft", "known_error": "In our tests its isomer shifts missed 27 measured ones by 0.12 mm/s on average, and its splittings were typically a quarter off, and too large for tin(II)."}, "notes": ["The parameters are for atoms at rest. The splitting has the sign of eQVzz, for the excited nucleus's tabulated quadrupole moment Q of −132 mb (Stone, IAEA, INDC(NDS)-0833, 2021). A site's number counts its element's sites in the structure's order.", "The isomer shift is against CaSnO₃ or SnO₂, from the density at the nucleus by a straight line that is fitted to measured shifts. How well it ranks similar crystals hasn't been tested.", "Spin–orbit coupling is left out, which can move the gradients at and beside Sn. In our tests it moved some heavy elements' by next to nothing, and Bi's in Bi₂Se₃ by over half.", "The remaining notes are on the crystal's structure and ground state.", "The gap in r²SCAN+rVV10 is typically 20 to 30% too narrow, by our tests."], "structure": {"cell": {"a": 3.661, "c": 53.7}, "sites": [["Sn", "3a", 0, 0, 0], ["Sn", "6c", 0, 0, 0.4445], ["S", "6c", 0, 0, 0.1385], ["S", "6c", 0, 0, 0.2494], ["S", "6c", 0, 0, 0.3606]], "relaxed_in": "r²SCAN+rVV10", "starting_structure": "a calculated one from the Materials Cloud three-dimensional crystals database, as copied in the data set Massive Atomic Diversity"}, "values": {"sites": {"Sn1": {"isomer_shift_mm_per_s": 1.09, "quadrupole_splitting_mm_per_s": -0.08, "Vzz_1e21_V_per_m2": 0.99, "asymmetry": 0, "Vzz_axis": "along c"}, "Sn2": {"isomer_shift_mm_per_s": 1.08, "quadrupole_splitting_mm_per_s": -0.08, "Vzz_1e21_V_per_m2": 1.02, "asymmetry": 0, "Vzz_axis": "along c"}}, "mean_isomer_shift_mm_per_s": 1.08}, "ground_state": {"method": "r²SCAN+rVV10", "program": "dft", "energy_above_hull_meV_per_atom": 0, "magnetic_order": "none"}, "notes_on_the_results": {"notes": ["By Löwdin's projections, Sn1's valence shell holds 1.17 s and 2.00 p electrons, of which the p orbital along the axis of Vzz holds 0.66 electrons, and the two across it 0.67 each on average; Sn2's valence shell holds 1.17 s and 2.00 p electrons, of which the p orbital along the axis of Vzz holds 0.66 electrons, and the two across it 0.67 each on average. These counts move charge from anions to cations, so they compare only between sites with like neighbours, and to about 0.03 electron. So small an imbalance says little about the gradient. In a few test crystals an s electron was worth about +3.6 mm/s of shift, and a p electron −0.4."]}, "run_times": {"this_property": ["r²SCAN+rVV10 single point with electric field gradients (9 atoms, 200 k-points): 7 s on 4 vCPUs (AMD EPYC).", "r²SCAN+rVV10 single point (9 atoms, 200 k-points): 8 s on 4 vCPUs (AMD EPYC).", "Together these used 60 vCPU-seconds."]}}